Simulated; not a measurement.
{"material": "Hf0.5Zr0.5O2 with Mg on 3.12% of the cation sites and compensating vacancies on 1.56% of the O sites, as a (001) film at -3% biaxial strain", "wanted": "its permittivity, stiffness and piezoelectric constants", "series": ["Hf0.5Zr0.5O2 with 1 X on cation sites and 1 anion vacancy, in a cell of 32 formula units, as a (001) film at -3% strain: the element X changes", "Hf0.5Zr0.5O2 with 1 Mg on cation sites and 1 anion vacancy, in a cell of 32 formula units, as a (001) film: the strain changes", "Fluorite oxides with 1 Mg on cation sites and 1 anion vacancy, in a cell of 32 formula units, as a (001) film at -3% strain: the host changes"], "method": "Plane-wave PAW DFT in our DFT code, at 0 K, in a neutral periodic cell of 32 formula units, Zr16Hf15MgO63, with a smooth cutoff centred at 570 eV (510 in HSE06). Structures were searched with the learned potential PET-MAD, and relaxed on the forces of r²SCAN+rVV10. The cations are in one fixed quasi-random arrangement. Vacancies and guest anions are on the lowest sites that a search of each stress-free phase found. The search for the tetragonal phase leans against forms in which Hf and Zr lose their eighth bond, so such a form can lie lower. The film is a bulk cell with no surfaces, whose plane is held at this strain from the same composition's stress-free polar phase (positive is tensile). It can stretch and shear out of that plane. The other phases are clamped to that plane, each in the lowest of the orientations that fit it best. One that wasn't found may last in an orientation that fits less well. Values in r²SCAN, PBEsol and LDA are each relaxed again in that functional, on its own lattice. Gaps are between the last filled and the first empty level on four k-points that include Γ, after a search for lower electronic states, and HSE06's are on the r²SCAN+rVV10 structures. Optical permittivities and Born charges are by perturbation theory, on k-points that our DFT code refines. The ions' harmonic response, the stiffness and the Berry phases are by finite differences on the k-point (¼, ¼, ¼).", "definitions": "Permittivities are relative and at fixed strain, stiffnesses are at fixed field, and piezoelectric constants are the proper ones. All are those of one domain, with no part from moving walls, hopping defects or a change of phase. Axes 1, 2 and 3 are x, y and z, which lie along or near each cell's a, b and c. In the polar phase a is the long axis, and c points along the polarisation as counted from the fluorite structure. The tetragonal phase has a cell like the fluorite's, and its fourfold axis is that of its largest shift, which is usually a. d33f is along the normal of the film, with the plane across it clamped. A mean is a third of the trace. Stiffnesses are the slopes of the stress in the strained state, and C13 is that of σ3. The effective polar frequency is that at which one vibration with all the Born charges' strength would give the ions' part of the permittivity. The shifts are means along axis 3, for a field or a strain along it, and linearity is tested only there. Coordinations are Hoppe's effective ones.", "known_errors": ["Mean errors of r²SCAN+rVV10 against measurements at room temperature, with marks that were set beforehand: monoclinic and polar fluorites' static permittivity, 17% on 4 values (mark 25%); bulk yttria-stabilised zirconia's static permittivity, 21% on 4 values (mark 20%) and 44% on 1 change with doping, which misses; doped tetragonal and cubic films' static permittivity, 41% on 6 values (mark 25%), which misses; yttria-stabilised zirconia's optical permittivity, 9% on 1 value (mark 10%).", "For HfO2 and its alloys alone, the sizes were off by these amounts: static permittivity −31 to +145% (8 values).", "For ZrO2 and its alloys alone, the sizes were off by these amounts: static permittivity −11 to +27% (6 values); optical permittivity +9% (1 value).", "Laboratories differ by up to about half on these permittivities. Stiffnesses, piezoelectric constants, strained films and uncompensated vacancies weren't checked against measurements.", "Against denser k-meshes, in one or two doped cells, the semilocal permittivities, stiffnesses and e33 moved by 0.2% at most, and the shears' e by under 2%, but the one k-point splits tetragonal HfO2's two equal principal values by up to 6%.", "In 16 polar cells VASP, along our DFT code's patterns of shifts, differed on average by 2.9% in the ions' part of ε33, 3.7% in e33 and 0.6% in C33.", "In 3 doped hafnias, the standard deviation between two or three quasi-random arrangements was 0 to 2% in the monoclinic phase's mean static permittivity, 1 to 5% in the polar one's, 18 to 39% in the tetragonal one's and 7 to 43% in e33.", "In 5 doped zirconias, the standard deviation between two or three quasi-random arrangements was 0 to 1% in the monoclinic phase's mean static permittivity, 1 to 10% in the polar one's, 2 to 7% in the tetragonal one's and 3 to 32% in e33."], "doubts": ["Some of these results are doubtful; see the notes after them."], "phases": {"polar orthorhombic (Pca2₁)": {"mean_static_permittivity": {"r²SCAN+rVV10": 21.4, "r²SCAN": 21.7, "PBEsol": 22.5, "LDA": 21.9}, "static_permittivity_normal_to_the_film": {"r²SCAN+rVV10": 24.7, "r²SCAN": 24.8, "PBEsol": 25.3, "LDA": 25.1}, "static_permittivity_11_22_33": {"r²SCAN+rVV10": [18.2, 21.3, 24.7], "r²SCAN": [18.5, 21.8, 24.8], "PBEsol": [19.2, 22.9, 25.3], "LDA": [18.5, 22.2, 25.1]}, "mean_optical_permittivity": {"r²SCAN+rVV10": 4.85, "r²SCAN": 4.83, "PBEsol": 5.28, "LDA": 5.28}, "e33_C_per_m2": {"r²SCAN+rVV10": -0.23, "r²SCAN": -0.04, "PBEsol": -0.19, "LDA": -0.4}, "e31_C_per_m2": {"r²SCAN+rVV10": -0.21, "r²SCAN": -0.36, "PBEsol": -0.19, "LDA": 0.22}, "e32_C_per_m2": {"r²SCAN+rVV10": -1.87, "r²SCAN": -1.77, "PBEsol": -1.76, "LDA": -1.86}, "e15_C_per_m2": {"r²SCAN+rVV10": 0.08, "r²SCAN": 0.05, "PBEsol": 0.09, "LDA": 0.17}, "e24_C_per_m2": {"r²SCAN+rVV10": 0.91, "r²SCAN": 0.9, "PBEsol": 0.95, "LDA": 1.05}, "d33f_pm_per_V": {"r²SCAN+rVV10": -0.54, "r²SCAN": -0.1, "PBEsol": -0.46, "LDA": -0.88}, "C11_C22_C33_GPa": {"r²SCAN+rVV10": [462, 396, 435], "r²SCAN": [455, 399, 434], "PBEsol": [443, 381, 419], "LDA": [460, 399, 442]}, "C23_C13_C12_GPa": {"r²SCAN+rVV10": [166, 148, 222], "r²SCAN": [164, 143, 214], "PBEsol": [161, 146, 215], "LDA": [172, 160, 236]}, "C44_C55_C66_GPa": {"r²SCAN+rVV10": [89, 101, 146], "r²SCAN": [89, 97, 143], "PBEsol": [83, 94, 138], "LDA": [84, 99, 143]}, "gap_eV": {"r²SCAN+rVV10": 4.17, "r²SCAN": 4.23, "PBEsol": 3.7, "LDA": 3.68, "HSE06": 5.32}, "lattice_constants_A": {"r²SCAN+rVV10": [5.084, 4.887, 5.18], "r²SCAN": [5.1, 4.898, 5.191], "PBEsol": [5.077, 4.882, 5.175], "LDA": [5.032, 4.846, 5.137]}, "what_explains_them_in_r²SCAN+rVV10": {"angles_deg": [89.9, 90.2, 90.0], "volume_per_cation_site_A3": 32.17, "density_g_per_cm3": 8.338, "by_element": {"Mg": {"coordination": 5.6, "bond_A": 2.08, "bader_charge_e": 1.76, "mean_born_charge_e": 2.25, "shift_against_O_pm_per_MV_per_cm": 1.25, "shift_against_O_pm_per_percent_of_strain": -0.37}, "Hf": {"coordination": 6.7, "bond_A": 2.104, "bader_charge_e": 2.72, "mean_born_charge_e": 5.22, "shift_against_O_pm_per_MV_per_cm": 0.76, "shift_against_O_pm_per_percent_of_strain": -0.47}, "Zr": {"coordination": 6.7, "bond_A": 2.119, "bader_charge_e": 2.68, "mean_born_charge_e": 5.31, "shift_against_O_pm_per_MV_per_cm": 0.84, "shift_against_O_pm_per_percent_of_strain": -0.46}, "O": {"coordination": 3.4, "bond_A": 2.109, "bader_charge_e": -1.36, "mean_born_charge_e": -2.63}}, "mean_stress_in_the_plane_GPa": -15.1, "anions'_mean_polar_shift_A": 0.294, "vacancies'_and_guest_anions'_sites": [{"what": "anion vacancy", "bonded_sites": ["Hf", "Mg", "Zr"], "nearest_dopant_A": 2.0}], "effective_polar_frequency_per_cm": 327, "ions'_part_of_the_permittivity_33": {"linear": 19.8, "between fields of ±1 MV/cm": 19.9}, "with_the_ions_clamped": {"e33_C_per_m2": 0.66, "C33_GPa": 459}, "ions'_part_of_e33_C_per_m2": {"linear": -0.89, "between strains of ±0.5%": -0.89}}}, "tetragonal (P4₂/nmc)": {"orientation": "It has its fourfold axis along the film's normal.", "mean_static_permittivity": {"r²SCAN+rVV10": 42.5, "r²SCAN": 49.6, "PBEsol": 45.3, "LDA": 35.6}, "static_permittivity_normal_to_the_film": {"r²SCAN+rVV10": 18.0, "r²SCAN": 18.0, "PBEsol": 19.3, "LDA": 19.5}, "static_permittivity's_principal_values": {"r²SCAN+rVV10": [18.0, 48.4, 61.2], "r²SCAN": [18.0, 54.9, 75.9], "PBEsol": [19.3, 51.4, 65.3], "LDA": [19.5, 39.9, 47.2]}, "mean_optical_permittivity": {"r²SCAN+rVV10": 4.87, "r²SCAN": 4.84, "PBEsol": 5.31, "LDA": 5.34}, "gap_eV": {"r²SCAN+rVV10": 4.51, "r²SCAN": 4.55, "PBEsol": 4.02, "LDA": 3.99, "HSE06": 5.65}, "lattice_constants_A": {"r²SCAN+rVV10": [5.084, 4.887, 5.218], "r²SCAN": [5.1, 4.898, 5.244], "PBEsol": [5.077, 4.882, 5.204], "LDA": [5.032, 4.846, 5.137]}, "share_of_Hf_and_Zr_with_eight_bonds_of_those_that_vacancies_allow": {"r²SCAN+rVV10": 1.0, "r²SCAN": 1.0, "PBEsol": 1.0, "LDA": 1.0}, "what_explains_them_in_r²SCAN+rVV10": {"angles_deg": [90.1, 90.1, 90.0], "volume_per_cation_site_A3": 32.41, "density_g_per_cm3": 8.276, "by_element": {"Mg": {"coordination": 5.1, "bond_A": 2.082, "bader_charge_e": 1.77, "mean_born_charge_e": 2.3, "shift_against_O_pm_per_MV_per_cm": 0.73}, "Hf": {"coordination": 6.6, "bond_A": 2.12, "bader_charge_e": 2.73, "mean_born_charge_e": 5.27, "shift_against_O_pm_per_MV_per_cm": 0.49}, "Zr": {"coordination": 6.7, "bond_A": 2.138, "bader_charge_e": 2.69, "mean_born_charge_e": 5.39, "shift_against_O_pm_per_MV_per_cm": 0.47}, "O": {"coordination": 3.3, "bond_A": 2.128, "bader_charge_e": -1.36, "mean_born_charge_e": -2.66}}, "mean_stress_in_the_plane_GPa": -9.2, "anions'_mean_tetragonal_shift_along_a_b_c_A": [0.01, 0.0, 0.25], "vacancies'_and_guest_anions'_sites": [{"what": "anion vacancy", "bonded_sites": ["Hf", "Hf", "Mg", "Zr"], "nearest_dopant_A": 2.0}], "effective_polar_frequency_per_cm": 216, "ions'_part_of_the_permittivity_33": {"linear": 13.3, "between fields of ±1 MV/cm": 13.4}}}, "monoclinic (P2₁/c)": {"orientation": "It has its long axis (when stress-free) along the film's normal and its twofold axis in the film's plane.", "mean_static_permittivity": {"r²SCAN+rVV10": 17.1, "r²SCAN": 17.4, "PBEsol": 17.9, "LDA": 17.1}, "static_permittivity_normal_to_the_film": {"r²SCAN+rVV10": 15.0, "r²SCAN": 15.2, "PBEsol": 15.5, "LDA": 14.8}, "static_permittivity's_principal_values": {"r²SCAN+rVV10": [14.6, 17.8, 18.9], "r²SCAN": [14.8, 18.3, 19.3], "PBEsol": [15.2, 18.7, 19.9], "LDA": [14.6, 17.8, 19.0]}, "mean_optical_permittivity": {"r²SCAN+rVV10": 4.71, "r²SCAN": 4.68, "PBEsol": 5.11, "LDA": 5.12}, "gap_eV": {"r²SCAN+rVV10": 4.24, "r²SCAN": 4.29, "PBEsol": 3.69, "LDA": 3.68, "HSE06": 5.37}, "lattice_constants_A": {"r²SCAN+rVV10": [5.084, 4.887, 5.396], "r²SCAN": [5.1, 4.898, 5.427], "PBEsol": [5.077, 4.882, 5.404], "LDA": [5.032, 4.846, 5.354]}, "what_explains_them_in_r²SCAN+rVV10": {"angles_deg": [97.6, 90.0, 90.0], "volume_per_cation_site_A3": 33.22, "density_g_per_cm3": 8.075, "by_element": {"Mg": {"coordination": 5.7, "bond_A": 2.087, "bader_charge_e": 1.76, "mean_born_charge_e": 2.26, "shift_against_O_pm_per_MV_per_cm": 0.57}, "Hf": {"coordination": 6.6, "bond_A": 2.098, "bader_charge_e": 2.71, "mean_born_charge_e": 5.16, "shift_against_O_pm_per_MV_per_cm": 0.4}, "Zr": {"coordination": 6.5, "bond_A": 2.109, "bader_charge_e": 2.67, "mean_born_charge_e": 5.25, "shift_against_O_pm_per_MV_per_cm": 0.42}, "O": {"coordination": 3.4, "bond_A": 2.103, "bader_charge_e": -1.35, "mean_born_charge_e": -2.6}}, "mean_stress_in_the_plane_GPa": -14.3, "vacancies'_and_guest_anions'_sites": [{"what": "anion vacancy", "bonded_sites": ["Hf", "Mg", "Zr"], "nearest_dopant_A": 2.0}], "effective_polar_frequency_per_cm": 373, "ions'_part_of_the_permittivity_33": {"linear": 10.4, "between fields of ±1 MV/cm": 10.4}}}}, "changes": {"from": "Hf0.5Zr0.5O2 with Mg on 3.12% of the cation sites and compensating vacancies on 1.56% of the O sites, as a (001) film at 0% biaxial strain", "the polar phase's static permittivity normal to the film": {"r²SCAN+rVV10": 0.2, "r²SCAN": -0.5, "PBEsol": -0.1, "LDA": 1.1, "methods_agree_on_the_sign": "no"}, "the polar phase's e33, in C/m²": {"r²SCAN+rVV10": 1.11, "r²SCAN": 1.17, "PBEsol": 1.08, "LDA": 1.04, "methods_agree_on_the_sign": "yes"}, "the polar phase's d33 with its plane clamped, in pm/V": {"r²SCAN+rVV10": 2.89, "r²SCAN": 3.01, "PBEsol": 2.94, "LDA": 2.84, "methods_agree_on_the_sign": "yes"}, "the monoclinic phase's static permittivity normal to the film, with its long axis (when stress-free) along the film's normal and its twofold axis in the film's plane": {"r²SCAN+rVV10": -0.4, "r²SCAN": -0.6, "PBEsol": -0.6, "LDA": -0.4, "methods_agree_on_the_sign": "yes"}}, "r²SCAN+rVV10_structure_of_the_polar_phase": {"cell_A": [[10.168, 0.0, 0.0], [0.0, 9.774, 0.0], [-0.043, 0.023, 10.359]], "fractional_positions": {"Mg": "0.9760 0.9713 0.9908", "Hf": "0.9817 0.9888 0.5048; 0.0159 0.7632 0.2518; 0.9823 0.4930 0.5015; 0.0160 0.2581 0.7474; 0.7319 0.7610 0.5010; 0.7320 0.2594 0.5007; 0.5172 0.7610 0.7499; 0.5163 0.7626 0.2516; 0.4889 0.4937 0.9980; 0.4824 0.4907 0.4975; 0.5198 0.2603 0.7486; 0.2621 0.9880 0.2513; 0.2282 0.7645 0.0028; 0.2322 0.7610 0.5007; 0.2502 0.2638 0.9868", "Zr": "0.0149 0.7621 0.7536; 0.9864 0.4872 0.9990; 0.0088 0.2621 0.2631; 0.7687 0.9895 0.7518; 0.7725 0.9891 0.2483; 0.7349 0.7612 0.0019; 0.7668 0.4897 0.7514; 0.7652 0.4939 0.2489; 0.7398 0.2538 0.0030; 0.4810 0.9885 0.0012; 0.4826 0.9892 0.5008; 0.5171 0.2594 0.2500; 0.2633 0.9869 0.7542; 0.2662 0.4953 0.7463; 0.2643 0.4922 0.2426; 0.2346 0.2596 0.4985", "O": "0.8682 0.8485 0.8749; 0.8781 0.8495 0.6249; 0.8711 0.8516 0.3781; 0.8742 0.8418 0.1297; 0.9385 0.5832 0.8169; 0.8137 0.5873 0.5660; 0.9355 0.5879 0.3180; 0.8132 0.5817 0.0595; 0.8739 0.3461 0.8758; 0.8791 0.3512 0.6246; 0.8672 0.3546 0.3787; 0.8853 0.3546 0.1285; 0.9382 0.0842 0.8050; 0.8116 0.0854 0.5643; 0.9372 0.0867 0.3266; 0.8463 0.0970 0.0766; 0.6174 0.8982 0.8768; 0.6288 0.8973 0.6258; 0.6203 0.8989 0.3755; 0.6284 0.9011 0.1260; 0.6858 0.6636 0.8143; 0.5624 0.6635 0.5650; 0.6845 0.6648 0.3183; 0.5635 0.6641 0.0714; 0.6222 0.3971 0.8749; 0.6295 0.3983 0.6239; 0.6189 0.3985 0.3752; 0.6334 0.3958 0.1233; 0.6853 0.1617 0.8195; 0.5632 0.1633 0.5680; 0.6879 0.1640 0.3163; 0.5683 0.1589 0.0673; 0.3698 0.8493 0.8770; 0.3779 0.8505 0.6268; 0.3695 0.8504 0.3758; 0.3762 0.8514 0.1266; 0.4383 0.5878 0.8149; 0.3141 0.5869 0.5636; 0.4344 0.5862 0.3121; 0.3121 0.5829 0.0594; 0.3761 0.3559 0.8695; 0.3816 0.3519 0.6225; 0.3674 0.3538 0.3704; 0.3868 0.3535 0.1185; 0.4317 0.0914 0.8213; 0.3126 0.0862 0.5678; 0.4337 0.0863 0.3152; 0.3012 0.0875 0.0670; 0.1196 0.8964 0.8785; 0.1286 0.8979 0.6267; 0.1198 0.8989 0.3787; 0.1244 0.9008 0.1279; 0.1854 0.6630 0.8214; 0.0656 0.6629 0.5684; 0.1870 0.6634 0.3183; 0.0700 0.6522 0.0796; 0.1241 0.3967 0.8731; 0.1297 0.3979 0.6229; 0.1174 0.4013 0.3729; 0.1297 0.3590 0.1174; 0.1829 0.1616 0.8231; 0.0636 0.1644 0.5646; 0.1823 0.1624 0.3130"}}, "notes_on_the_results": {"doubts": ["The methods disagree widely on the polar phase's e33, in C/m²: from -0.4 to -0.04."]}, "run_times": ["one phase's search with PET-MAD, and its r²SCAN+rVV10 relaxations in our DFT code, 6 runs (95 atoms): 523 to 2,620 s each on 4 vCPUs (AMD EPYC).", "one phase's r²SCAN+rVV10 relaxations in our DFT code as a clamped film, with starts and steps from PET-MAD, 3 runs (95 atoms): 118 to 432 s each on 8 vCPUs (AMD EPYC).", "r²SCAN+rVV10 relaxations and responses to fields and strains, for 3 phases, in our DFT code (95 atoms): 8,160 s on 16 vCPUs (Intel Xeon).", "the phases relaxed again in r²SCAN, in our DFT code, with steps from PET-MAD (95 atoms): 238 s on 8 vCPUs (AMD EPYC).", "r²SCAN relaxations and responses to fields and strains, for 3 phases, in our DFT code (95 atoms): 4,050 s on 16 vCPUs (AMD EPYC 9755).", "the phases relaxed again in PBEsol, in our DFT code, with steps from PET-MAD (95 atoms): 154 s on 8 vCPUs (Intel Xeon).", "PBEsol relaxations and responses to fields and strains, for 3 phases, in our DFT code (95 atoms): 996 s on 16 vCPUs (AMD EPYC).", "the phases relaxed again in LDA, in our DFT code, with steps from PET-MAD (95 atoms): 322 s on 8 vCPUs (AMD EPYC 9755).", "LDA relaxations and responses to fields and strains, for 3 phases, in our DFT code (95 atoms): 2,231 s on 16 vCPUs (AMD EPYC 9755).", "HSE06 single points in our DFT code, with a search for lower electronic states (95 atoms): 1,308 s on 16 vCPUs (Intel Xeon)."]}